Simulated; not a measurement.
{"formula": "BN", "space_group": "F-43m", "property": "point defect", "of": {"defect": "Si on N's site"}, "method": {"name": "r²SCAN supercell at one k-point, searched from several starting structures in PBEsol, corrected for its size, and set against HSE06's band edges, with the energies of the states that are stable or nearly so from a larger supercell of 280 atoms", "program": "VASP 6.6.1, with our DFT code for the band edges and the permittivity, and pydefect 0.10.1 for the correction", "known_error": "Twenty-four acceptors' levels were 0.26 eV from measured ones on average, and mostly too deep, and localised holes were up to 0.8 eV too deep; formation energies were 0.5 eV off for Schottky and Frenkel pairs, nearly all in halides, and a like calculation of neutral oxygen vacancies was 0.8 eV off; those tests had no larger supercell, with which 21 acceptors' error fell from 0.22 to 0.16 eV."}, "notes": ["N₂ is taken as no richer than at 1000 K and 1 bar, and all else is at 0 K.", "The remaining notes are on the crystal's structure and ground state.", "The measured crystal that matches it was made under high pressure, and may be only metastable at normal pressure.", "A real form can lie above another if it is made at high pressure or temperature. DFT can also misrank two forms, as r²SCAN puts rutile above anatase, and hcp Co above bcc.", "The gap in r²SCAN is typically 20 to 30% too narrow, by our tests."], "caution": "Some of these results are doubtful; see the notes after them.", "structure": {"cell": {"a": 3.61}, "sites": [["B", "4a", 0, 0, 0], ["N", "4c", 0.25, 0.25, 0.25]], "relaxed_in": "r²SCAN", "starting_structure": "a measured one from the Crystallography Open Database"}, "values": {"host_band_gap_eV": 5.8, "stable_charges": [1, 0, -1], "further_charges_may_be_stable": true, "transition_levels": [{"charges": "+1/0", "above_valence_band_eV": null, "below_conduction_band_eV": null}, {"charges": "0/-1", "above_valence_band_eV": 3.08, "below_conduction_band_eV": 2.71, "kind": "hole localised at the defect"}], "formation_energy_with_fermi_level_at_valence_band_top_eV": {"+1": null, "0": 9.68, "-1": 12.76}, "formation_energy_with_fermi_level_in_mid_gap_eV": null, "growth_for_these_energies": {"favours_the_defect": "most", "chemical_potentials_from_elements_at_0_K_eV": {"Si": 0.0, "N": -2.58}, "in_equilibrium_with": ["elemental Si", "solid SiB₃ from the Materials Project"]}, "unpaired_electrons": {"+1": 2, "0": 1, "-1": 0}}, "ground_state": {"method": "r²SCAN", "program": "our DFT code", "energy_above_hull_meV_per_atom": 59, "magnetic_order": "none"}, "notes_on_the_results": {"notes": ["Charges from +3 to −1 were calculated, in a supercell of 128 atoms whose images lie 10.2 Å apart. There, at one mean-value k-point, away from Γ, VASP relaxed 13 defect structures with PBEsol, and then, with r²SCAN, the best at each charge that the defect held. A relaxation stops, often at its first step in the second functional, once it is predicted to gain under 4 meV more in the first or 8 meV in the second, and that gain is counted. One that runs out of steps may have up to 50 meV left. The size correction (after Kumagai and Oba) uses a static permittivity of 6.9.", "Aligned by the mean electrostatic potential, HSE06's valence-band top lies 0.70 eV below r²SCAN's, and its conduction-band bottom 0.12 eV above r²SCAN's, whose gap is 4.98 eV with the supercell's settings. Unless it is said below, a deep level stays put while those edges move, so its depth changes by that edge's shift.", "With r²SCAN, VASP also relaxed the states that are stable or nearly so in a larger supercell, of 280 atoms whose images lie 13.0 Å apart, and corrected them likewise. That changed their energies by −0.09 eV at +3, 0.00 eV at +2, −0.04 eV at +1, −0.08 eV at 0, −0.04 eV at 0 with the hole trapped and −0.27 eV at −1. The results include those changes, while the structures, the relaxation that follows a capture and any other state's energy are the first cell's. Counting from the valence-band top, the first cell alone gave (+3/+2) at 0.18 eV; (+2/+1) at 0.97 eV; (+1/0) unsettled at 2.00 eV; (0/−1) at 3.31 eV. Not all of that is settled. A still larger cell might move (0/−1) by up to as much again, either way.", "At the level (0/−1) the hole is localised on and around one B (one with 3 N and 1 Si neighbours). Its energy is taken from the orbital that it empties, in the distorted cell with that orbital filled, since r²SCAN would spread it out, and moves with the valence-band top from r²SCAN to HSE06.", "At a charge of −1, it has 4 B at 1.78 Å, where N had 4 B at 1.56 Å. At a charge of +1, with two unpaired electrons and 52% of the atoms' spin on one Si and two B, it has 4 B at 1.80 to 1.87 Å, where N had 4 B at 1.56 Å. At a charge of +2, with one unpaired electron and 45% of the atoms' spin on one Si and one B, it has 4 B at 1.78 to 2.03 Å, where N had 4 B at 1.56 Å. At a charge of +3, it has 4 B at 1.80 to 2.01 Å, where N had 4 B at 1.56 Å. At a charge of 0 the defect has the localised hole. 27% of its orbital is on one B, with 26% on one Si, 8% on another B and 6% on one N nearby. The first B's 3 bonds to N, of 1.56 Å, shorten by 0.03 Å, and its bond to Si, of 1.78 Å, lengthens by 0.09 Å.", "The following capture's numbers are only for information, and aren't settled, since the carrier is loosely trapped, and in GaN such a one's emission came out 0.8 eV too low. At a charge of 0 the defect can capture an electron from the conduction-band bottom, which frees 2.71 eV. The atoms then move, by 0.5 amu^½ Å in mass-weighted distance, and give 0.61 eV to phonons, so the emission peaks at 2.10 eV. Of that relaxation, 0.17 eV is the correction for the cell's size, mostly for the ions' polarisation beyond it. The motion and its forces are only those within the cell. By the forces that set off that motion, the phonons' mean energy is 136 meV, and so the Huang–Rhys factor is 4.5. That makes the band 0.68 eV wide at half its height in the cold, and 0.68 eV at 300 K. The two states' parabolas cross 1.8 eV up, which is the classical barrier to capture without light. Any error in HSE06's gap passes into these energies.", "At a charge of +1 the second hole comes out 1.08 eV less deep than the first, but from plain r²SCAN, which tends to spread such carriers. So that charge may well lie lower, and its energy and levels aren't settled. That charge may be the lowest in mid-gap, so the energy there isn't settled. Whether a charge more positive than +1 is stable isn't known, since that turns on an energy that this method can't give.", "These numbers aren't settled, and are only for information. With the Fermi level at the valence-band top, the formation energy came out at 6.48 eV at a charge of +3, 6.75 eV at +2 and 7.68 eV at +1. Counted from the valence-band top, the runs put the level (+3/+2) at 0.27 eV, the level (+2/+1) at 0.93 eV and the level (+1/0) at 2.00 eV. In mid-gap the formation energy came out at 9.68 eV.", "In GaN, two holes that spread as far over their neighbours as this one still came out about 0.2 eV too deep in the larger supercell. Each charge's spin was chosen in PBEsol, at a k-point that splits degenerate levels, so a higher one may be the true one. Only the nearest neighbours are listed, so longer bonds may be left out. HSE06 often makes so wide a gap too narrow, by a few tenths of an eV or, in the widest, by over 2 eV, so levels may lie further from one edge or both than is given, and one just inside the true gap may be missed. The edges' error also passes into the formation energies of charged states, and of those with a shallow or localised carrier.", "The remaining notes are on the crystal's structure and ground state.", "The crystal lies 59 meV per atom above another structure of this formula, a measured one (COD 9008997) in space group P6_3/mmc, whose strongest bonds, judged by their lengths, form layers."]}, "run_times": {"this_property": ["Our DFT code, r²SCAN single point (2 atoms, 9×9×9 k-mesh): 5 s on 4 vCPUs (AMD EPYC).", "Our DFT code, HSE06 single point with band energies (2 atoms, 432 k-points, bands at 1 k-point): 8 s on 16 vCPUs (AMD EPYC).", "Our DFT code, r²SCAN single point with band energies (2 atoms, 11×11×11 k-mesh, bands at 4 k-points): 2 s on 4 vCPUs (Intel Xeon 6975P-C).", "Our DFT code, r²SCAN DFPT Γ-point phonons, permittivity and Born charges with their ground state (2 atoms, 9×9×9 k-mesh, 9×9×9 k-mesh for the density and further k-points of its own for the field's response): 5 s on 4 vCPUs (Intel Xeon 6975P-C).", "pydefect, finite-size charge corrections, 25 runs: 2 to 4 s each on 4 vCPUs, summing to 62 s.", "Its runs, timed or not, include those on the perfect crystal, and any on an element, but not those behind its hull of competing phases."]}}